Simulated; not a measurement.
{"formula": "RbH2I3O9", "space_group": "P1", "property": "band gap under pressure", "method": {"name": "r²SCAN, from cells of slightly less and more volume with the shape and atoms relaxed, at 0 K", "program": "dft", "known_error": "In our tests of r²SCAN on nine mostly stiff crystals without moments, the gap's dE/d ln V was on average 1.0 eV from the measured one and its dE/dP 7 meV per GPa, though a soft crystal's error per GPa can be many times that."}, "notes": ["The slopes leave out spin–orbit coupling, which can change them.", "The remaining notes are on the crystal's structure and ground state.", "The gap in r²SCAN is typically 20 to 30% too narrow, by our tests."], "values": {"gap_slope_with_pressure_meV_per_GPa": -60.4, "gap_slope_with_log_volume_eV": 1.38, "least_direct_gap_slope_with_log_volume_eV": 1.39, "hydrostatic_bulk_modulus_GPa": 22.8}, "structure": {"cell": {"a": 7.482, "b": 7.591, "c": 8.245, "alpha": 77.96, "beta": 85.04, "gamma": 82.76}, "sites": [["Rb", "1a", 0, 0, 0], ["Rb", "1a", 0.2767, 0.63, 0.3044], ["H", "1a", 0.1271, 0.8703, 0.6398], ["H", "1a", 0.1652, 0.3113, 0.6815], ["H", "1a", 0.5654, 0.2275, 0.4782], ["H", "1a", 0.7156, 0.4057, 0.8189], ["I", "1a", 0.2992, 0.5148, 0.8151], ["I", "1a", 0.4918, 0.1343, 0.2321], ["I", "1a", 0.5409, 0.9434, 0.8007], ["I", "1a", 0.7482, 0.6876, 0.4878], ["I", "1a", 0.7844, 0.5016, 0.0652], ["I", "1a", 0.9771, 0.1483, 0.4664], ["O", "1a", 0.0022, 0.5773, 0.0563], ["O", "1a", 0.0472, 0.355, 0.5002], ["O", "1a", 0.1034, 0.0015, 0.6488], ["O", "1a", 0.1792, 0.6534, 0.6457], ["O", "1a", 0.2297, 0.287, 0.7861], ["O", "1a", 0.2734, 0.0584, 0.2426], ["O", "1a", 0.3763, 0.7886, 0.9009], ["O", "1a", 0.4482, 0.2426, 0.4249], ["O", "1a", 0.4534, 0.3532, 0.0944], ["O", "1a", 0.5212, 0.4798, 0.7162], ["O", "1a", 0.5509, 0.851, 0.4999], ["O", "1a", 0.5955, 0.0179, 0.985], ["O", "1a", 0.6788, 0.6124, 0.308], ["O", "1a", 0.7409, 0.7832, 0.7954], ["O", "1a", 0.7581, 0.1626, 0.5759], ["O", "1a", 0.8251, 0.2812, 0.2043], ["O", "1a", 0.8308, 0.3875, 0.8754], ["O", "1a", 0.9103, 0.8381, 0.3819]], "relaxed_in": "r²SCAN", "starting_structure": "a measured one from the Crystallography Open Database"}, "ground_state": {"method": "r²SCAN", "program": "dft", "energy_above_hull_meV_per_atom": 0, "band_gap_eV": 3.99, "band_gap_with_spin_orbit_eV": 3.89, "magnetic_order": "none"}, "notes_on_the_results": {"notes": ["With 2% less and more volume (steps of 0.02 in ln V), and the shape and atoms relaxed, the pressure changes by +0.49 and −0.43 GPa, which is a bulk modulus of 22.8 GPa. Each 1% of volume changes a by 0.29%, b by 0.32% and c by 0.36%, and the angles too.", "The r²SCAN gap changes by −28 meV when squeezed and by +27 meV when stretched, so dE/d ln V is 1.38 eV and dE/dP is −60.4 meV per GPa.", "The gap stays direct, so the least direct gap has nearly the same slope."]}, "run_times": {"this_property": ["r²SCAN relaxation in a fixed cell, 9 runs (30 atoms, 90 k-points): from 74 s (4 steps) to 3.2 min (10 steps) on 16 vCPUs (AMD EPYC), summing to 21 min.", "r²SCAN single point with band energies, 3 runs (30 atoms, 3×3×3 k-mesh): from 25 s (bands at 48 k-points) to 28 s (bands at 53 k-points) on 16 vCPUs (AMD EPYC), summing to 79 s.", "Together these used 6.0 vCPU-hours."]}}